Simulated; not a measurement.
{"formula": "CdSiP2", "space_group": "I-42d", "property": "the electronic and static permittivities, Born charges and optical vibrations at Γ", "method": {"name": "the dielectric response, starting from the crystal as relaxed in revPBE", "program": "our DFT code", "run_in": "revPBE", "as_run": ["Our DFT code calculated the response to a field and the vibrations at Γ by perturbation theory in revPBE, for the relaxed crystal. The k-mesh may be coarse for the vibrations. It wasn't refined further, since a small error in their forces would change the static permittivity by under 4%."], "by_quantity": ["birefringence: revPBE, of the electrons alone, at long wavelengths; in size", "refractive index: revPBE, of the electrons alone, at long wavelengths"], "in_general": "Perturbation theory gives the electronic permittivity and, except in most magnets, the Born charges. Where it can't take the ground state's functional, another stands in. Harmonic vibrations give the ions' part. Against measurements, r²SCAN's electronic permittivity was typically 5% off (HSE06's 2%), at worst 31% high or 66% low, and the top frequency 3%. Across 120 crystals, r²SCAN's static permittivity was typically 4% off below 20, and 21% above. Our DFT code gives the electrons' response and force constants. A repeat uses VASP. Our own scripts take slopes where runs give only forces or Berry phases, impose symmetry and sum rules, find the modes, and apply Gonze and Lee's formulas."}, "notes": ["Our DFT code calculated the response to a field and the vibrations at Γ by perturbation theory in revPBE, for the relaxed crystal. The k-mesh may be coarse for the vibrations. It wasn't refined further, since a small error in their forces would change the static permittivity by under 4%."], "values": {"electronic_permittivity": 10.69, "static_permittivity": 13.6, "refractive_index": 3.269, "birefringence": 0.038, "lowest_optical_vibration_at_Γ_in_cm⁻¹": 66, "highest_vibration_at_Γ_without_the_longitudinal_shift_in_cm⁻¹": 451, "highest_vibration_at_Γ_with_the_longitudinal_shift_in_cm⁻¹": 475}, "structure": {"cell": {"a": 5.767, "c": 10.624}, "sites": [["Cd", "4a", 0, 0, 0], ["Si", "4b", 0, 0, 0.5], ["P", "8d", 0.2968, 0.25, 0.125]], "relaxed_in": "revPBE", "starting_structure": "a calculated one from the Open Quantum Materials Database"}, "notes_on_the_results": {"notes": ["Electronic permittivity ε∞, with the ions held: 10.77 in the plane of a and b and 10.52 along c, with a mean of 10.69. Well below the gap and above the vibrations, the mean gives a refractive index of 3.269, and the birefringence is 0.038, with the lower index for a field along c.", "Born charges in e, as means over directions: Cd +2.12 (principal values +1.77, +2.29 and +2.29), Si +2.31, P −2.21 (principal values −2.53, −2.22 and −1.88).", "Static permittivity, with the ions free and the cell held: 13.8 in the plane of a and b and 13.1 along c, with a mean of 13.6. Of the 2.89 that the ions add to the mean, 0.72 comes from the vibration at 451 cm⁻¹ (kinetic energy 55% Si and 45% P), 0.72 from that at 144 cm⁻¹ (37% Cd, 33% P and 30% Si) and 0.41 from that at 281 cm⁻¹ (85% P). The lowest vibration that adds 0.1 or more is at 103 cm⁻¹ (38% Cd, 33% Si and 29% P), and adds 0.14. The polar vibrations' mean frequency, weighted by what each adds and taken over inverse squares, is 207 cm⁻¹. That leaves out those under 103 cm⁻¹, which together add only 0.05.", "Optical vibrations at Γ, without the longitudinal shift, in cm⁻¹: 66* (×2), 83, 103*, 144* (×2), 236* (×2), 263* (×2), 278, 281*, 299, 303, 358, 417, 422* (×2), 450*, 451* (×2). Those marked * are infrared-active. The lowest one's kinetic energy is 84% Cd and 14% P, and the highest one's 55% Si and 45% P. With the field that a long polar wave brings, the highest frequency in any direction is 475 cm⁻¹."]}, "run_times": {"this_calculation": ["Our DFT code, revPBE DFPT Γ-point phonons, permittivity and Born charges with their ground state (8 atoms, 5×5×5 k-mesh, 5×5×5 k-mesh for the density and further k-points of its own for the field's response): 25 s on 16 vCPUs (AMD EPYC)."]}}